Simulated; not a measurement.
{"conductor": "RhAl (CsCl type)", "boundary": "Σ37 (743)[-111] symmetric tilt boundary", "disorientation_deg": 50.6, "series": ["The resistance of grain boundaries in RhAl (CsCl type): symmetric tilt about [-111]", "The resistance of the Σ37 (743)[-111] symmetric tilt boundary in cubic conductors"], "method": "Landauer transmission at zero bias between two semi-infinite perfect crystals, from plane-wave PAW DFT in our DFT code, in r²SCAN, PBEsol and LAK (the meta-GGA of Lebeda, Aschebrock and Kümmel), all on one structure. The junction's potential comes from a slab of 312 atoms, with about 15 Å or more of each crystal, k-points that span 57 Å or more, Fermi–Dirac occupations at 300 K and no search for lower electronic states. Each crystal's potential comes from a bulk run of its own. The plane waves fade out smoothly around 450 eV in r²SCAN, 360 eV in PBEsol and 570 eV in LAK. The conductance per area, G, is averaged over the electrons' energies at 300 K, with the atoms at rest, and is summed over 596 inequivalent k-points in r²SCAN, which the program refined. With G₁ and G₂ the perfect crystals' ballistic conductances, the specific resistance is 1/G − (1/G₁ + 1/G₂)/2, a formula that takes the arriving electrons' directions to be randomised. 1 fΩ m² is 10⁻¹⁵ Ω m². In r²SCAN, PBEsol and LAK we left out the program's second self-consistent run, at 300 K and on refined k-points.", "structure_found_by": "The clean boundary is flat, ordered and at 0 K. 906 trials on interatomic potentials, ranked by the learned potential PET-MAD, proposed its forms, at the crystal's own composition. r²SCAN relaxed the best in a periodic bicrystal, whose boundaries are about 12 Å apart, and this is the lowest that ended soundly, or the simplest that ties with it. It was then set between two perfect crystals at r²SCAN's lattice, which were held at the offset of that bicrystal's grains, and r²SCAN relaxed the 25 Å between them again, in a slab with about 7 Å or more of each.", "tests": "On 15 ordered grain boundaries in 11 conductors, 25 Å of each crystal in the slab changed the resistance by at most 0.5%. Relaxing a region about 10 Å thicker around each of those boundaries changed its resistance by at most 2%. As a second code, SIESTA with TBtrans repeated 200 of our smaller ordered boundaries in PBEsol, on the same structures and by the same formula. Of those, 95 had a guest, and 183 were drawn at random. It gave no result on 2 more. Our DFT code's whole resistance differed from SIESTA's by a median 1.3%, and by at most 20%.", "lab_check": "We found no usable measurement of the resistance of a boundary or fault in such a compound. On elemental metals' clean boundaries this method missed its lab check, as in earlier studies, since real polycrystals resisted up to several times as much.", "doubts": ["Some of these results are doubtful; see the notes after them."], "results": {"r²SCAN": {"specific_resistance_fOhm_m2": 2.88, "conductance_per_fOhm_m2": 0.1914, "perfect_crystal's_ballistic_conductance_per_fOhm_m2": 0.426, "percent_of_channels_reflected": 55.1, "program's_estimate_of_the_k_sum's_error_in_the_conductance_percent": 0.6}, "PBEsol": {"specific_resistance_fOhm_m2": 2.8, "conductance_per_fOhm_m2": 0.1962, "perfect_crystal's_ballistic_conductance_per_fOhm_m2": 0.436, "percent_of_channels_reflected": 55.0, "program's_estimate_of_the_k_sum's_error_in_the_conductance_percent": 0.6}, "LAK": {"specific_resistance_fOhm_m2": 3.0, "conductance_per_fOhm_m2": 0.1842, "perfect_crystal's_ballistic_conductance_per_fOhm_m2": 0.412, "percent_of_channels_reflected": 55.3, "program's_estimate_of_the_k_sum's_error_in_the_conductance_percent": 0.7}}, "range_across_methods_as_percent_of_their_mean": 6.9, "resistivity_that_one_such_boundary_across_a_line_every_10_nm_would_add_uOhm_cm": {"r²SCAN": 28.8, "PBEsol": 28.0, "LAK": 30.0}, "copper_calculated_likewise": {"boundary": "Σ5 (210)[001] symmetric tilt boundary", "specific_resistance_fOhm_m2": {"r²SCAN": 0.142, "PBEsol": 0.14, "LAK": 0.146}, "this_boundary's_over_that": {"r²SCAN": 20, "PBEsol": 20, "LAK": 21}}, "the_boundary": {"about": "In r²SCAN, for the clean boundary in the periodic bicrystal. A bond joins unlike atoms within 3.22 Å. An atom is disturbed if its neighbours lie, as a root mean square, over a tenth of the shortest bond from their places in either grain. The grains are distorted even in their middles, so the bicrystal's two boundaries interact. ", "lattice_constants_A": [2.979, 2.979, 2.979], "energy_J_m2": 1.273, "excess_volume_A3_per_A2": 0.29, "repeat's_area_A2": 76.3, "the_boundary's_plane_is": "no mirror or glide plane", "disturbed_atoms_per_nm2": 31.4, "net_bonds_missing_per_nm2": 13.1, "shortest_distances_A": {"bicrystal": {"Al–Al": 2.62, "Al–Rh": 2.42, "Rh–Rh": 2.67}, "bulk": {"Al–Al": 2.98, "Al–Rh": 2.58, "Rh–Rh": 2.98}}}, "its_electrons": {"method": "r²SCAN", "percent_reflected_at_0.15_eV_below_the_Fermi_level_at_it_and_0.15_eV_above": [55, 55, 56], "least_and_most_Bader_charge_e": {"between_the_crystals": {"Al": [1.73, 2.19], "Rh": [-2.6, -1.93]}, "in_the_lower_crystal": {"Al": 2.15, "Rh": -2.15}}}, "structure": {"repeat_in_the_plane_A": [[5.159, 0.0, 0.0], [1.7197, 14.7931, 0.0]], "lower_crystal": {"fills_the_heights_below_A": 0.149, "vectors_A": [[-5.159, 0.0, 0.0], [-1.7197, -14.7931, 0.0], [0.0, -4.198, 0.3462]], "atoms_A": [["Rh", 5.148, 4.317, 6.208], ["Al", 6.008, 4.517, 8.632]]}, "atoms_between_A": [["Al", 4.28, 1.724, 0.316], ["Rh", 1.696, 1.723, 0.335], ["Al", 6.001, 12.321, 0.653], ["Rh", 3.423, 12.318, 0.664], ["Al", 6.003, 8.105, 1.002], ["Rh", 3.426, 8.106, 1.007], ["Al", 0.845, 3.917, 1.369], ["Rh", 3.423, 3.917, 1.368], ["Al", 2.558, 14.527, 1.704], ["Rh", 5.138, 14.527, 1.706], ["Al", 2.556, 10.311, 2.026], ["Rh", 5.141, 10.313, 2.031], ["Al", 2.567, 6.1, 2.408], ["Rh", 5.147, 6.101, 2.403], ["Al", 2.561, 1.933, 2.763], ["Rh", 5.135, 1.931, 2.761], ["Al", 4.276, 12.53, 3.069], ["Rh", 1.697, 12.528, 3.066], ["Al", 4.278, 8.293, 3.41], ["Rh", 1.703, 8.295, 3.41], ["Al", 4.286, 4.115, 3.821], ["Rh", 1.703, 4.114, 3.814], ["Al", 5.995, 14.74, 4.134], ["Rh", 3.414, 14.74, 4.127], ["Al", 5.99, 10.51, 4.42], ["Rh", 3.417, 10.513, 4.409], ["Al", 0.852, 6.285, 4.854], ["Rh", 3.433, 6.288, 4.832], ["Al", 0.841, 2.144, 5.217], ["Rh", 3.413, 2.141, 5.209], ["Al", 2.548, 12.741, 5.473], ["Rh", 5.129, 12.738, 5.466], ["Al", 2.549, 8.478, 5.804], ["Rh", 5.137, 8.481, 5.79], ["Rh", 5.139, 4.307, 6.278], ["Al", 2.569, 4.31, 6.299], ["Rh", 5.129, 0.168, 6.551], ["Al", 2.547, 0.164, 6.563], ["Al", 4.25, 10.705, 6.78], ["Rh", 1.691, 10.713, 6.773], ["Rh", 1.718, 6.47, 7.267], ["Al", 4.295, 6.457, 7.332], ["Rh", 1.688, 2.346, 7.687], ["Al", 4.278, 2.355, 7.711], ["Rh", 3.39, 12.959, 7.851], ["Al", 5.982, 12.96, 7.869], ["Rh", 3.41, 8.67, 8.138], ["Al", 5.96, 8.666, 8.148], ["Rh", 3.41, 4.502, 8.785], ["Al", 0.848, 4.505, 8.839], ["Rh", 3.408, 0.347, 8.971], ["Al", 0.822, 0.362, 9.026], ["Rh", 5.102, 10.945, 9.073], ["Al", 2.524, 10.915, 9.127], ["Rh", 5.125, 6.672, 9.733], ["Al", 2.55, 6.649, 9.925], ["Rh", 5.107, 2.527, 10.219], ["Rh", 1.674, 13.102, 10.267], ["Al", 2.542, 2.54, 10.27], ["Al", 4.265, 13.108, 10.288], ["Rh", 1.677, 8.923, 10.387], ["Al", 4.246, 8.881, 10.44], ["Rh", 1.665, 4.718, 11.341], ["Rh", 1.677, 0.427, 11.391], ["Rh", 3.408, 11.046, 11.404], ["Al", 4.224, 4.757, 11.418], ["Al", 5.979, 11.056, 11.423], ["Al", 4.24, 0.429, 11.422], ["Al", 2.564, 8.898, 12.643], ["Rh", 5.125, 9.045, 12.677], ["Rh", 5.094, 13.097, 12.752], ["Al", 2.526, 13.087, 12.754], ["Al", 0.826, 2.524, 12.788], ["Rh", 3.402, 2.457, 12.806], ["Al", 0.795, 6.602, 13.023], ["Rh", 3.38, 6.562, 13.355], ["Al", 6.001, 10.933, 14.02], ["Rh", 3.421, 10.907, 14.058], ["Al", 4.255, 0.318, 14.118], ["Rh", 1.693, 0.307, 14.161], ["Al", 4.276, 4.434, 14.305], ["Rh", 1.687, 4.462, 14.346], ["Al", 4.237, 8.599, 14.895], ["Rh", 1.683, 8.647, 14.939], ["Al", 4.282, 12.94, 15.204], ["Rh", 1.691, 12.931, 15.233], ["Al", 2.565, 2.322, 15.362], ["Rh", 5.13, 2.301, 15.41], ["Al", 2.569, 6.427, 15.747], ["Rh", 5.151, 6.437, 15.798], ["Al", 2.541, 10.67, 16.308], ["Rh", 5.138, 10.679, 16.352], ["Al", 0.85, 0.132, 16.529], ["Rh", 3.43, 0.124, 16.577], ["Al", 0.864, 4.271, 16.779], ["Rh", 3.436, 4.268, 16.84], ["Rh", 3.427, 8.445, 17.289], ["Al", 5.995, 8.443, 17.273], ["Al", 6.004, 12.703, 17.619], ["Rh", 3.424, 12.704, 17.634], ["Al", 4.302, 2.108, 17.874], ["Rh", 1.711, 2.102, 17.897], ["Al", 4.303, 6.251, 18.221], ["Rh", 1.717, 6.253, 18.248], ["Rh", 1.716, 10.473, 18.688], ["Al", 4.281, 10.471, 18.68], ["Al", 4.293, 14.7, 18.97], ["Rh", 1.716, 14.7, 18.979], ["Al", 2.583, 4.079, 19.271], ["Rh", 5.161, 4.08, 19.284], ["Al", 2.571, 8.256, 19.672], ["Rh", 5.155, 8.258, 19.679], ["Al", 2.575, 12.489, 20.026], ["Rh", 5.156, 12.488, 20.032], ["Al", 0.863, 1.895, 20.329], ["Rh", 3.44, 1.894, 20.338], ["Al", 0.862, 6.066, 20.676], ["Rh", 3.439, 6.067, 20.682], ["Al", 6.013, 10.272, 21.067], ["Rh", 3.438, 10.273, 21.071], ["Al", 6.02, 14.489, 21.39], ["Rh", 3.44, 14.489, 21.394], ["Al", 4.304, 3.88, 21.716], ["Rh", 1.723, 3.879, 21.722], ["Al", 4.297, 8.066, 22.086], ["Rh", 1.717, 8.067, 22.084], ["Al", 4.299, 12.281, 22.437], ["Rh", 1.721, 12.281, 22.437], ["Al", 2.584, 1.687, 22.766], ["Rh", 5.162, 1.688, 22.768], ["Al", 2.582, 5.872, 23.112], ["Rh", 5.161, 5.872, 23.111], ["Al", 2.579, 10.073, 23.476], ["Rh", 5.162, 10.072, 23.471], ["Al", 2.584, 14.28, 23.815], ["Rh", 5.163, 14.28, 23.81], ["Al", 0.867, 3.681, 24.157], ["Rh", 3.444, 3.678, 24.149], ["Al", 6.02, 7.872, 24.513], ["Rh", 3.438, 7.872, 24.493]], "upper_crystal": {"fills_the_heights_above_A": 24.673, "vectors_A": [[5.159, 0.0, 0.0], [1.7197, 14.7931, 0.0], [0.0, 4.198, 0.3462]], "atoms_A": [["Rh", 1.73, 10.476, 18.614], ["Al", 0.871, 10.276, 21.037]]}}, "notes_on_the_results": {"doubts": ["The bicrystal in which it was searched was distorted even in its grains' middles, so thicker grains may have another form.", "In the transmission's longer slab r²SCAN leaves a force of 0.14 eV/Å on a relaxed atom."]}, "run_times": ["r²SCAN relaxation between two leads, in our DFT code (220 atoms): 338 s on 32 vCPUs (AMD EPYC).", "r²SCAN transmission in our DFT code (312 atoms): 596 s on one H100.", "PBEsol transmission in our DFT code (312 atoms): 524 s on one H100.", "LAK transmission in our DFT code (312 atoms): 697 s on one H100."]}